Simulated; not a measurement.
{"fragment": "Si", "formula": "Si", "face": "tetragonal WSi₂(112)", "about": "Part of a network of reactions for the thermal atomic layer deposition of WSi2 on itself. The slab was cut from the crystal at rev-vdW-DF2's lattice (a = 3.226, c = 7.858 Å), and is 8.4 Å thick, with its lowest 57% of atoms held and Si outermost. In rev-vdW-DF2 it had the lowest surface energy of 19 endings of 9 low-index faces that aren't polar, each in its smallest cell, at chemical potentials midway between those of the film's equilibria with its two neighbouring solids. In rev-vdW-DF2's tests of this slab with Cl, CO and an adatom, a finer k-mesh than the energies' moved an energy of adsorption by up to 0.005 eV (0.3%), a wider cell (where the site was the same) by 0.04 eV (2.4%), and more held layers by 0.09 eV (5.5%), where the percentages are of those energies' mean size. Its outer atoms shift off their symmetric places, in patterns that lie within 0.02 eV a cell of one another. The film is taken to be this form of the crystal, though it may grow in another, or be amorphous.", "method": "Plane-wave PAW DFT. rev-vdW-DF2 made the structures and vibrations, from starts that learned potentials proposed, and r²SCAN+rVV10, optB88-vdW and RPBE are single points on those structures. optB88-vdW is close kin to rev-vdW-DF2, so their agreement shows little, and RPBE has no dispersion, so it binds large fragments too weakly. A star marks what is adsorbed. Each fragment is alone in its cell on a clean face, where a film that grows is crowded and rough. Energies are electronic, with no zero-point energy unless they say so. The slab is W24Si60, with its lowest 48 atoms held, in a cell of 1.24 nm² by 22.5 Å, with a dipole correction. Its k-mesh is 2×2 shifted for structures and 3×3 for energies, which are extrapolated from a Gaussian smearing of 0.2 eV. Each energy had a search for lower electronic states. rev-vdW-DF2's also tested for a magnet, and the other methods have spin only where it found one. Free molecules and solids were relaxed in rev-vdW-DF2 too, in cells and meshes of their own, and each method has one cutoff for them and the slab. Atoms count as bonded within 1.22 times the sum of their covalent radii plus 0.1 Å, and hollows of different stacking aren't told apart. Wavenumbers are with the slab held still, so by the reduced mass the stretch of a bond to one of its atoms is too low, by up to about half where that atom is much the lighter.", "search": "The learned potential PET-MAD relaxed 32 starts, which were made by docking it at random sites. Another learned potential relaxed 48 more starts. DFT relaxed 4 of the proposed structures.", "known_errors": ["Against 9 binding energies of H, O and small molecules on Ru, Rh and Ir, derived from measurements, the mean absolute error was 0.33 eV (29% of the mean size) in rev-vdW-DF2, 0.49 (43%) in r²SCAN+rVV10, 0.33 (29%) in optB88-vdW and 0.29 (25%) in RPBE. In rev-vdW-DF2, all of them were too strong. RPBE's error is mostly that of NH₃ and two alkanes, which it binds too weakly or not at all. In rev-vdW-DF2, 7 differences between them of over 0.2 eV (0.61 on average) were 25% off, and 100% had the right sign. So rev-vdW-DF2 missed our pass mark (0.2 eV and 25%, with differences under 50% off and 85% right in sign). Trends between faces are barely tested. No measured case had a halogen, a precursor or a large ligand, or was on Mo or a compound.", "No measured case had B, Si, P, a bare cluster or a C–C scission, and the error in an energy of formation grows with each atom.", "A random 75 early fragments were searched again, about three times as hard and from another seed. In rev-vdW-DF2 that found a state over 0.1 eV lower (3% of a mean formation energy) in 6 of them, by at most 0.8 eV. The larger ones among them had had about 50 to 65 starts on PET-MAD, where later ones have 112."], "formation_energy_eV": {"reaction": "SiH4(g) → Si* + 2 H2(g)", "rev-vdW-DF2": -0.16, "r²SCAN+rVV10": -0.06, "optB88-vdW": 0.01, "RPBE": 0.05, "range": "0.21 eV, of values near zero (0.17 eV without RPBE)", "signs": "differ, but only by RPBE's"}, "in_rev-vdW-DF2": {"bonded": "Si to 4 Si and 1 W", "bonds_to_the_slab_Å": {"Si1–Si(s)": [2.51, 2.53, 2.54, 2.63], "Si1–W(s)": [2.93]}, "bader_charge_e": 0.02, "work_function_eV": {"clean": 4.63, "with_it": 4.66}, "d_band_centre_of_the_bonded_atoms_when_clean_eV": -0.31, "largest_move_of_a_slab_atom_Å": 0.51, "wavenumbers_cm-1": "132 218 239", "poses_and_their_eV_above_it_on_the_structures_mesh": [["Si to 4 Si and 1 W", 0.0], ["Si to 2 Si and 1 W", 0.1]], "structure_Å": "Si1 0.00 0.00 0.71; Si(s) 0.29 -0.33 -1.79; W(s) -0.50 2.13 -1.23; Si(s) 1.89 1.27 -0.40; Si(s) -1.33 -1.92 -0.50; Si(s) -2.30 0.78 0.06"}, "run_times": ["a search for a fragment's poses with the learned potential PET-MAD (85 atoms): 89 s on 16 vCPUs (AMD EPYC).", "relaxations with a learned potential, and not DFT (85 atoms): 5 s on one shared H100.", "rev-vdW-DF2 relaxation of a slab, 5 runs (84 to 85 atoms): 26 to 122 s each on 16 vCPUs (AMD EPYC).", "rev-vdW-DF2 single point on a slab, with a search for lower electronic states, 4 runs (84 to 85 atoms): 18 to 300 s each on 16 vCPUs (AMD EPYC).", "r²SCAN+rVV10 single point on a slab, with a search for lower electronic states, 2 runs (84 to 85 atoms): 68 to 129 s each on 16 vCPUs (AMD EPYC).", "optB88-vdW single point on a slab, with a search for lower electronic states, 2 runs (84 to 85 atoms): 23 to 47 s each on 16 vCPUs (AMD EPYC).", "RPBE single point on a slab, with a search for lower electronic states, 2 runs (84 to 85 atoms): 18 to 31 s each on 16 vCPUs (AMD EPYC).", "rev-vdW-DF2 force constants of an adsorbate by finite differences in the DFT code (85 atoms): 71 s on 16 vCPUs (AMD EPYC)."]}